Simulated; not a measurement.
{"formula": "Ba2BiSbS5", "space_group": "Cmc2_1", "property": "Seebeck coefficient against doping and temperature", "of": {"carriers": "holes"}, "method": {"name": "Boltzmann equation at a constant relaxation time, on r²SCAN's bands with spin–orbit coupling and without rVV10", "program": "The DFT code and BoltzTraP2 26.3.1", "known_error": "In our tests on six undoped semimetals at 300 K, it had the wrong sign in four, and missed the measured coefficients by 9 to 177 μV/K. In later tests with the DFT code on ScAs and WSi₂, whose bands overlap by over 1 eV, it had the right signs, and missed their small coefficients by up to 7 μV/K. In our tests on 18 doped crystals with gaps under 1 eV in r²SCAN, it missed 76 measured coefficients by 24 μV/K in the median, and nine in ten by under 100. Our checks add no k-points between the lines that a note describes, so a value can occasionally be off by several times what they show, above all where many bands cross near an edge, as in a supercell."}, "notes": ["Each mass is that of one parabolic band with as many holes and the same conductivity or Seebeck coefficient. Those are of the holes alone, and count the undoped crystal's own among them.", "While one sign of carrier conducts, the coefficient depends on how the relaxation time changes with energy, and not on its length. The second set of values has scattering in proportion to the density of states, which in doped crystals missed measurements by more, nearly always falling short, and sometimes had the wrong sign.", "Doping only moves the Fermi level in the static crystal's bands, which is crude at 10²¹ per cm³. Phonon drag and polarons are left out, and whether the crystal can be so doped or so heated isn't calculated.", "The remaining notes are on the crystal's structure and ground state.", "Without spin–orbit coupling, the gap in r²SCAN+rVV10 of a compound of Pb, Bi or Po can be far wider than the real one, as it is in PbTe and Bi₂Te₃.", "With spin–orbit coupling a gap in r²SCAN+rVV10 is usually too narrow, so it needn't be nearer the real one than the gap without."], "caution": "Some of these results are doubtful; see the notes after them.", "values": {"net_doping_per_cm3": [1e+18, 1e+19, 1e+20, 1e+21], "seebeck_coefficient_microvolt_per_K": {"300 K": [29, 64, 122, 19], "600 K": [26, 38, 111, 30], "900 K": [26, 32, 81, 44]}, "seebeck_coefficient_with_scattering_by_density_of_states_microvolt_per_K": {"300 K": [-44, -28, 89, 15], "600 K": [-2, 4, 65, 16], "900 K": [28, 31, 60, 20]}, "seebeck_coefficient_by_axis_microvolt_per_K": {"a": {"300 K": [0, 36, 121, 21], "600 K": [-21, -8, 92, 38], "900 K": [-42, -34, 36, 56]}, "b": {"300 K": [-158, -159, -11, 12], "600 K": [-158, -159, -137, 24], "900 K": [-149, -150, -148, 30]}, "c": {"300 K": [183, 192, 132, 18], "600 K": [180, 181, 162, 26], "900 K": [179, 179, 165, 38]}}, "conductivity_over_relaxation_time_1e18_per_ohm_m_s": {"300 K": [1.5, 1.5, 3.9, 29], "600 K": [3.6, 3.7, 5.0, 29], "900 K": [6.1, 6.1, 7.0, 27]}, "conductivity_over_relaxation_time_by_axis_1e18_per_ohm_m_s": {"a": {"300 K": [1.5, 1.5, 3.5, 31], "600 K": [4.0, 4.0, 4.9, 30], "900 K": [7.2, 7.2, 7.5, 29]}, "b": {"300 K": [1.2, 1.0, 0.54, 2.5], "600 K": [2.6, 2.5, 1.4, 2.4], "900 K": [3.7, 3.5, 2.6, 2.3]}, "c": {"300 K": [1.7, 2.1, 7.6, 55], "600 K": [4.4, 4.7, 8.7, 53], "900 K": [7.3, 7.6, 11, 50]}}, "undoped_seebeck_coefficient_microvolt_per_K": {"300 K": 25, "600 K": 25, "900 K": 25}, "undoped_seebeck_coefficient_with_scattering_by_density_of_states_microvolt_per_K": {"300 K": -46, "600 K": -3, "900 K": 27}, "undoped_seebeck_coefficient_by_axis_microvolt_per_K": {"a": {"300 K": -4, "600 K": -23, "900 K": -42}, "b": {"300 K": -157, "600 K": -157, "900 K": -149}, "c": {"300 K": 181, "600 K": 179, "900 K": 179}}, "undoped_conductivity_over_relaxation_time_1e18_per_ohm_m_s": {"300 K": 1.5, "600 K": 3.6, "900 K": 6.1}, "undoped_conductivity_over_relaxation_time_by_axis_1e18_per_ohm_m_s": {"a": {"300 K": 1.5, "600 K": 4.0, "900 K": 7.3}, "b": {"300 K": 1.2, "600 K": 2.6, "900 K": 3.7}, "c": {"300 K": 1.7, "600 K": 4.3, "900 K": 7.3}}, "undoped_carriers_of_each_sign_per_cm3": {"300 K": 1.8e+19, "600 K": 5.1e+19, "900 K": 9.6e+19}, "fermi_level_below_the_valence_band_top_eV": {"300 K": [-0.03, -0.02, 0.04, 0.36], "600 K": [-0.04, -0.03, 0.02, 0.35], "900 K": [-0.04, -0.03, 0.01, 0.34]}, "conductivity_mass_in_electron_masses": {"300 K": [0.76, 0.76, 0.77, 0.96], "600 K": [0.79, 0.79, 0.8, 0.98], "900 K": [0.83, 0.83, 0.84, 1.0]}, "seebeck_mass_in_electron_masses": {"300 K": [1.3, 1.3, 1.2, 0.64], "600 K": [1.0, 1.0, 0.98, 0.5], "900 K": [0.88, 0.88, 0.85, 0.5]}, "highest_power_factor_over_relaxation_time_1e10_W_per_m_K2_s": {"300 K": 5.8, "600 K": 10, "900 K": 12}, "doping_at_that_power_factor_per_cm3": {"300 K": 1e+20, "600 K": 3e+20, "900 K": 4e+20}, "seebeck_coefficient_at_that_power_factor_microvolt_per_K": {"300 K": 115, "600 K": 105, "900 K": 96}, "with_a_coefficient_of_at_least_100_microvolt_per_K": {"highest_power_factor_over_relaxation_time_1e10_W_per_m_K2_s": {"900 K": 12}, "doping_at_that_power_factor_per_cm3": {"900 K": 3e+20}, "seebeck_coefficient_at_that_power_factor_microvolt_per_K": {"900 K": 101}}, "gap_of_these_bands_eV": 0.0}, "structure": {"cell": {"a": 4.315, "b": 18.139, "c": 12.828}, "sites": [["Ba", "4a", 0, 0.1047, 0], ["Ba", "4a", 0, 0.1341, 0.3746], ["Bi", "4a", 0, 0.2177, 0.6565], ["Sb", "4a", 0, 0.4589, 0.226], ["S", "4a", 0, 0.0631, 0.6121], ["S", "4a", 0, 0.2763, 0.0161], ["S", "4a", 0, 0.329, 0.3052], ["S", "4a", 0, 0.3643, 0.6854], ["S", "4a", 0, 0.4931, 0.9147]], "relaxed_in": "r²SCAN+rVV10", "starting_structure": "a calculated one from the Alexandria database"}, "ground_state": {"method": "r²SCAN+rVV10", "program": "dft", "energy_above_hull_meV_per_atom": 75, "magnetic_order": "none"}, "notes_on_the_results": {"notes": ["The undoped crystal's own electrons and holes change the coefficient by 10 μV/K or more up to 10²⁰ per cm³ at 300 K, up to 10²⁰ at 600 K and up to 10²⁰ at 900 K, and the second set's often at heavier doping and lower temperature too. Those values hang on the gap, and on giving electrons and holes the same relaxation time. r²SCAN can close a real gap. HSE06 gives these bands a gap of 0.22 eV.", "The bands have next to no gap or overlap, against a gap of 0.39 eV without spin–orbit coupling. A narrow gap or an overlap can change much with the method, and these results with it.", "The sums count the calculated bands' states within 1.2 eV of the band edges, with BoltzTraP2's limit on the Fermi function's argument (fd._FD_XMAX) set to 60. For the second set, our script finds the mean squared velocity at each energy in bins of 0.005 meV, on up to eight randomly shifted k-meshes.", "BoltzTraP2 interpolated the bands from 819 k-points that symmetry leaves distinct, and misses further points near the edges by about 2 meV. The crystal's lattice planes lie up to 12.8 Å apart, so each k-point near a band edge was put on a line of 16 across the zone, at right angles to those planes. As a check, the sums were repeated with lines of half as many, and with a Fourier series that is smoother from one line to the next, and on a coarser mesh of the interpolated bands, each time with other random shifts. That changes the given tables of Seebeck coefficients and conductivities by 3% or less, with a coefficient's size taken as at least 86 μV/K and at most 500.", "The undoped values hang on the gap, and the coefficient above all on the assumption that electrons and holes have the same relaxation time. At 300 and 600 K the two sets disagree even in its sign, so the bands alone don't settle it.", "The values without an axis are for grains of all orientations side by side. It can conduct under 5% as well along b as it does at best, so the coefficient there is of little use, and a few carriers of the other sign can set it.", "The highest power factor is sought among the dopings of 10¹⁷ to 10²¹ per cm³ that give the coefficient the carriers' own sign, and leave the Fermi level within 0.5 eV of the gap. At 900 K its coefficient is under 100 μV/K in size, so the carriers' own conduction of heat would leave a poor thermoelectric.", "The remaining notes are on the crystal's structure and ground state.", "Spin–orbit coupling takes the ground state's density of states at the Fermi level from 0.00 to 0.03 per eV per atom."]}, "run_times": {"this_property": ["r²SCAN single point, 2 runs (18 atoms): 19 s (20 k-points) and 49 s (80 k-points) on 4 vCPUs (AMD EPYC).", "r²SCAN single point with band energies, 2 runs (18 atoms, 80 k-points): 24 s (bands at 69 k-points) and 40 s (bands at 11 k-points) on 16 vCPUs.", "r²SCAN+SOC single point with band energies, 3 runs (18 atoms, 40 k-points): from 24 s (bands at 26 k-points) to 7.3 min (bands at 124 k-points) on 16 vCPUs, summing to 11 min.", "r²SCAN+SOC single point with band energies, 3 runs (18 atoms, 40 k-points): from 4.7 min to 9.5 min (both of those: bands at 201 k-points) on 16 vCPUs (Intel Xeon), summing to 20 min.", "BoltzTraP2, band interpolation and Boltzmann transport, 4 runs (18 atoms, 12 bands): from 8 s (425 irreducible k-points) to 26 s (819 irreducible k-points) on 4 vCPUs (AMD EPYC), summing to 55 s.", "Together these used 8.7 vCPU-hours."]}}